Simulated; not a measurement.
{"formula": "CaF2", "space_group": "Pnma", "property": "surface energy and band edges", "of": {"face": "(0 1 1)", "termination": "F, with F at 0.76 Å and Ca at 0.87 Å beneath it as cut"}, "method": {"name": "r²SCAN on a slab, with HSE06 for the band edges that are marked so", "program": "dft", "known_error": "In our tests on ten faces, ionisation energies were on average 0.4 eV off in HSE06 and 0.8 in r²SCAN, and up to 1.1 and 1.7 too low (MgO), and seven faces' affinities 0.3 and 0.4 eV off on average, and up to 0.9 and 1.2; the surface energy is untested."}, "notes": ["The band edges are the crystal's own, and leave out the face's states in the gap.", "The cut breaks 25.9 Ca–F (2.29 to 2.73 Å) bonds per nm², for the two new faces together.", "The slab is bare and stoichiometric. A learned potential (PET-OMat) chose its cut and starting positions, from which r²SCAN relaxed it, with its middle held. A reconstruction may have been missed.", "The remaining notes are on the crystal's structure and ground state.", "A real form can lie above another if it is made at high pressure or temperature. DFT can also misrank two forms, as r²SCAN puts rutile above anatase, and hcp Co above bcc.", "The gap of a halide in r²SCAN is typically 25 to 35% too narrow, by our tests."], "caution": "Some of these results are doubtful; see the notes after them.", "structure": {"cell": {"a": 5.927, "b": 3.563, "c": 6.972}, "sites": [["Ca", "4c", 0.2492, 0.25, 0.111], ["F", "4c", 0.3573, 0.25, 0.426], ["F", "4c", 0.479, 0.25, 0.8355]], "relaxed_in": "r²SCAN", "starting_structure": "a calculated one from the Materials Project", "slab": {"atoms": 72, "thickness_A": 19.0, "surface_cell": {"a": 5.93, "b": 7.83, "gamma": 90.0}}}, "values": {"surface_energy_J_per_m2": 0.66, "ionisation_energy_eV": 8.76, "electron_affinity_eV": 0.04, "ionisation_energy_hse06_eV": 9.82, "electron_affinity_hse06_eV": -0.19, "gap_at_face_eV": 7.46, "filled_surface_states_above_valence_top_eV": 0.41, "empty_surface_states_below_conduction_bottom_eV": 0.85, "tensile_surface_stress_averaged_over_directions_N_per_m": -0.2, "outer_atoms_move_out_from_slab_middle_A": {"F": -0.22}}, "measured": ["Measured on CaF2 (Fm-3m): ionisation energy 11.96 eV (printed as work function, counted from valence band top).", "Measured on CaF2 (Fm-3m): surface energy 0.45 J/m² (298 K).", "Measured on CaF2 (phase not stated): surface energy 0.45 J/m² (78 K).", "Measured on CaF2 (fluorite, Fm-3m): surface energy 0.45 J/m² (controlled cleavage)."], "ground_state": {"method": "r²SCAN", "program": "dft", "energy_above_hull_meV_per_atom": 35, "magnetic_order": "none"}, "notes_on_the_results": {"notes": ["The lowest of the face's empty states lies only 0.89 eV under the vacuum level, and so may reach well outside the face.", "The gap is wider than any in our tests, so the band edges may be off by more than in those.", "The remaining notes are on the crystal's structure and ground state.", "The crystal lies 35 meV per atom above another structure of this formula, a measured one (COD 2300449) in space group Fm-3m."]}, "run_times": {"this_property": ["The learned potential PET-OMat, first guess at the structure, which DFT may not use (12 atoms): 13 s on 4 vCPUs (AMD EPYC).", "The learned potential PET-OMat, screening and relaxations of candidate slabs, 3 runs (at most 128 atoms): from 40 s (1 face) to 5.6 min (13 faces) on 16 vCPUs (AMD EPYC), summing to 7.8 min.", "r²SCAN relaxation in a fixed cell, 6 runs (cell with vacuum): from 6 s (24 atoms, 15 k-points, 6 steps) to 20 s (72 atoms, 9 k-points, 5 steps) on 16 vCPUs (AMD EPYC), summing to 73 s.", "r²SCAN single point, 9 runs: from 5 s (12 atoms, 90 k-points) to 55 s (36 atoms, 24 k-points, cell with vacuum) on 4 vCPUs (AMD EPYC), summing to 2.7 min.", "r²SCAN single point, 3 runs (cell with vacuum): from 13 s (36 atoms, 18 k-points) to 27 s (72 atoms, 12 k-points) on 16 vCPUs (AMD EPYC), summing to 55 s.", "r²SCAN single point with band energies, 3 runs (cell with vacuum): from 25 s (36 atoms, 18 k-points, bands at 28 k-points) to 58 s (72 atoms, 12 k-points, bands at 22 k-points) on 16 vCPUs (AMD EPYC), summing to 2.2 min.", "r²SCAN single point with band energies, 2 runs (12 atoms, bands at 1 k-point): 4 s (32 k-points) and 4 s (54 k-points) on 4 vCPUs (AMD EPYC).", "HSE06 single point (12 atoms, 32 k-points): 5 s on 16 vCPUs (AMD EPYC).", "HSE06 single point, 3 runs (cell with vacuum): from 84 s (24 atoms, 8 k-points) to 9.4 min (48 atoms, 6 k-points) on 16 vCPUs (AMD EPYC), summing to 12 min.", "Together these used 6.8 vCPU-hours.", "These runs were for 3 cuts of its faces together."]}}